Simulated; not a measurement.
{"formula": "Tl2TeO3", "space_group": "P2_1/c", "property": "point defect", "of": {"defect": "Cl on O's site", "site": ["O", "4e", 0.1142, 0.7006, 0.3424]}, "method": {"name": "HSE06 supercell at one k-point, with the atoms held where r²SCAN+rVV10 left them after a search in PBEsol, and corrected for its size", "program": "VASP 6.6.1, with our DFT code for the band gap and the permittivities, and pydefect 0.10.1 for the correction"}, "notes": ["Only the nearest neighbours are listed, so longer bonds may be left out.", "In such a compound of Tl, HSE06's gap may be too wide as well as too narrow, and the levels' depths err with it.", "The remaining notes are on the crystal's structure and ground state.", "The gap in r²SCAN+rVV10 is typically 20 to 30% too narrow, by our tests."], "caution": "Some of these results are doubtful; see the notes after them.", "structure": {"cell": {"a": 8.877, "b": 4.824, "c": 11.693, "beta": 109.48}, "sites": [["Tl", "4e", 0.0044, 0.2348, 0.3854], ["Tl", "4e", 0.3079, 0.2305, 0.1884], ["Te", "4e", 0.3339, 0.7494, 0.4291], ["O", "4e", 0.1142, 0.7006, 0.3424], ["O", "4e", 0.3312, 0.1384, 0.4265], ["O", "4e", 0.4078, 0.6956, 0.2976]], "relaxed_in": "r²SCAN+rVV10", "starting_structure": "a calculated one from the Materials Cloud three-dimensional crystals database, as copied in the data set Massive Atomic Diversity"}, "values": {"host_band_gap_eV": 3.1, "stable_charges": null, "transition_levels": [{"charges": "+1/-1", "above_valence_band_eV": null, "below_conduction_band_eV": null}]}, "ground_state": {"method": "r²SCAN+rVV10", "program": "our DFT code", "energy_above_hull_meV_per_atom": 0, "magnetic_order": "none"}, "notes_on_the_results": {"notes": ["Charges from +1 to −1 were calculated, in a supercell of 48 atoms whose images lie 9.6 Å apart. There, at one mean-value k-point, away from Γ, VASP relaxed twelve defect structures with PBEsol, and then, with r²SCAN+rVV10, the best at each charge that the defect held. A relaxation stops, often at its first step in the second functional, once it is predicted to gain under 4 meV more in the first or 8 meV in the second, and that gain is counted. One that runs out of steps may have up to 50 meV left. The size correction (after Kumagai and Oba) uses a static permittivity of 17 to 20 by axis. Of three sites it is on the one that is lowest at a charge of +1, by 0.13 and 0.73 eV in PBEsol. Its other charges were started only there, and on another site its levels may differ.", "VASP then ran HSE06 on four of the defect's structures and on the perfect cell, with the atoms held. Those are the states that were stable in r²SCAN or might become so, and the hybrid hasn't tested any other charge. The valence-band top is the perfect cell's highest level, moved by r²SCAN's step from its k-point to the true top, and the gap of 3.1 eV is HSE06's by our DFT code. These values leave out spin–orbit coupling, which narrows the ground state's gap by 0.10 eV.", "As the Fermi level rises through the gap, the defect's charge seems to go from +1 to −1. (+1/−1) isn't settled: at a charge of 0, the study in r²SCAN, with self-interaction taken out, traps its electron, and the hybrid binds it less than that study does, and by under 0.6 eV if at all, on a structure from that study. Whatever that state's energy, the charges +1 and −1 cross 2.55 eV above the valence-band top and 0.54 eV below the conduction-band bottom, so the donor level is at least that deep. The charge of −1 may not be stable at all, since the state at a charge of 0 may lie lower.", "Counting from the valence-band top, the study from r²SCAN+rVV10's energies, in the same gap, has (+1/−1) at 2.41 eV.", "At a charge of +1, it has 1 Te at 2.69 Å, 3 Tl at 2.83 to 3.02 Å and 2 O at 3.11 Å, where O had 1 Te at 1.89 Å, 3 Tl at 2.52 to 2.86 Å and 2 O at 2.82 Å, and one Te atom has moved 0.7 Å away from the defect's site. At a charge of −1, it has 4 Tl at 2.69 to 3.21 Å, 1 Te at 3.09 Å and 2 O at 3.16 Å, where O had 1 Te at 1.89 Å, 3 Tl at 2.52 to 2.86 Å and 1 O at 2.82 Å, and lies 0.7 Å off the site, and 2 O atoms have moved 0.7 to 0.9 Å off their sites.", "These further numbers aren't settled. A state at a charge of 0 isn't counted, since a carrier is bound less than in r²SCAN with its self-interaction taken out. If it is counted, then by HSE06's own states, at +1, 0 and −1, the metastable (+1/0) lies 0.23 eV below the conduction-band bottom."], "on_the_method": {"known_error": "Twenty donors' levels were 0.13 eV from measured ones on average, but the eight deeper than 0.1 eV were 0.3 off and the worst 1.2."}}, "run_times": {"this_property": ["Our DFT code, r²SCAN single point (24 atoms, 18 k-points): 15 s on 4 vCPUs (AMD EPYC).", "Our DFT code, r²SCAN single point (24 atoms, 96 k-points): 14 s on 16 vCPUs (AMD EPYC).", "Our DFT code, r²SCAN single point with band energies, 4 runs (24 atoms, 18 k-points): from 8 s (bands at 15 k-points) to 21 s (bands at 74 k-points) on 16 vCPUs (AMD EPYC), summing to 54 s.", "Our DFT code, HSE06 single point with band energies (24 atoms, 18 k-points, bands at 2 k-points): 3.0 min on 16 vCPUs (AMD EPYC).", "Our DFT code, r²SCAN single point with band energies (24 atoms, 50 k-points, bands at 4 k-points): 27 s on 4 vCPUs (Intel Xeon Platinum 8175M).", "Our DFT code, r²SCAN DFPT Γ-point phonons, permittivity and Born charges with their ground state (24 atoms, 36 k-points, further k-points of its own for the field's response): 2.1 min on 16 vCPUs (Intel Xeon 6975P-C).", "pydefect, finite-size charge corrections, 20 runs: 2 to 5 s each on 4 vCPUs (AMD EPYC), summing to 59 s.", "Its runs, timed or not, include those on the perfect crystal, and the semilocal search for the defect's structures."]}}